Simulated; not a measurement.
{"formula": "Rb2TlMnCl6", "space_group": "P-1", "property": "magnetic ground state among collinear orders", "method": {"name": "r²SCAN+U+rVV10 (U = 1.7 eV on Mn)", "program": "dft", "known_error": "On oxides and halides with a U in our tests, it told rightly whether a magnet has a net moment or is an antiferromagnet in 158 of 184, missed measured ordered moments by 0.3 μB on average, and gave an order to 10 of 11 that really have none. Its competing phases and elements may have used any of our builds. Put on one zero, their energies agreed within 0.13 meV per atom in nine of ten, but about one magnetic run in fifty ended in another state."}, "notes": ["The moments are spins alone, and a site's is that within a sphere whose radius is about 0.4 of its atom's shortest bond.", "A label such as Tl1 counts that element's sites, in the structure's order.", "The values with spin–orbit coupling rest on a further run, with no atom moved and the spins started along c. All the others leave it out."], "caution": "Some of these results are doubtful; see the notes after them.", "values": {"magnetic_order": "antiferromagnetic", "kind_of_order_is_decided_in_this_method": false, "net_moment_μB_per_formula_unit": 0.0, "site_moments_μB": {"Tl1": [0.09, -0.09], "Mn": [4.31, -4.31]}, "with_spin_orbit": {"sizes_of_spin_moments_μB": {"Mn": 4.31}}, "without_it_on_the_same_k_points": {"sizes_of_spin_moments_μB": {"Mn": 4.31}}, "list_of_orders": [{"order": "parallel spins", "energy_meV_per_magnetic_atom": 0}, {"order": "spins opposed in all of the Mn–Mn pairs at 7.30 Å", "energy_meV_per_magnetic_atom": 8.3}, {"order": "spins opposed in 2/3 of the Mn–Mn pairs at 7.30 Å", "energy_meV_per_magnetic_atom": 11.9}, {"order": "the ground state's order (spins opposed in 1/6 of the Mn–Mn pairs at 7.30 Å)", "energy_meV_per_magnetic_atom": 17.4}]}, "structure": {"cell": {"a": 7.265, "b": 7.399, "c": 12.771, "alpha": 89.22, "beta": 73.78, "gamma": 60.77}, "sites": [["Rb", "2i", 0.2425, 0.375, 0.1195], ["Rb", "2i", 0.2579, 0.8745, 0.6295], ["Tl", "1a", 0, 0, 0], ["Tl", "1g", 0, 0.5, 0.5], ["Mn", "2i", 0.4916, 0.75, 0.2547], ["Cl", "2i", 0.2035, 0.8369, 0.1709], ["Cl", "2i", 0.2155, 0.3468, 0.6505], ["Cl", "2i", 0.2561, 0.1093, 0.3787], ["Cl", "2i", 0.2721, 0.5967, 0.8585], ["Cl", "2i", 0.3075, 0.608, 0.4032], ["Cl", "2i", 0.3341, 0.0994, 0.8802]], "relaxed_in": "r²SCAN+U+rVV10 (U = 1.7 eV on Mn)", "starting_structure": "a calculated one from the Open Quantum Materials Database"}, "ground_state": {"method": "r²SCAN+U+rVV10", "program": "dft", "energy_above_hull_meV_per_atom": 47}, "notes_on_the_results": {"notes": ["By their coarse meshes of k-points, the list's energies can be several meV off.", "The crystal's relaxation began in space group R-3 with 10 atoms in the primitive cell, and didn't keep that symmetry.", "The magnetic order is undecided, since the orders that were compared may have ended in different structures or states. The values are for the one that ends lowest. Spins are opposed in all of the Mn–Mn pairs at 7.23 Å and in none at 7.27 Å. The spins form (001) layers 6.0 to 6.2 Å apart, two up and two down. With its spins parallel, the net moment is 4.15 μB per formula unit, which counts the spin outside the spheres too.", "This is the lowest state found from seven collinear starts. The list's distances and energies, per Mn, are from rougher runs with fewer k-points, on the structure relaxed from parallel spins. With the two compared states relaxed and with the full k-points, this state lies 36 meV per Mn below parallel spins. The list leaves out further states, from +24 up.", "This order ends lower than in the list, after a relaxation that strains the crystal by up to 2.8% and shifts atoms by up to 0.50 Å.", "The spins lie far apart for so large a coupling. So the final difference probably comes from a distortion or a state that only one of the orders reached.", "The electrons with a U may settle in several states, and this is the lowest that a search found in this cell.", "The ground state's Fermi level lies about 0.7 eV below a gap of about 2.9 eV, with 4 holes between them for every 40 atoms.", "The crystal comes out as a metal with its U, which suits insulators: a U favours moments, and an order of charges or orbitals that would open a gap can be missed."]}}